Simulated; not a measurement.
{"formula": "Zr4AuZn5", "space_group": "C2/m", "property": "plasma frequency and Fermi velocity", "method": {"name": "r²SCAN", "program": "The DFT code and BoltzTraP2 26.3.1", "known_error": "In our tests on 28 metals, its plasma frequencies missed the measured ones by 13% in the median and were mostly too high, most of all in the magnets Fe and FeSn, at 1.7 and 2.6 times the measured."}, "notes": ["BoltzTraP2 interpolated the bands from 2507 irreducible k-points. The sums over the Fermi surface are at 300 K, without spin–orbit coupling. The plasma frequency is Drude's, unscreened. All electrons are taken to have one mean free path λ, which isn't calculated. Correlations that make electrons heavier are left out."], "structure": {"cell": {"a": 15.123, "b": 4.211, "c": 5.657, "beta": 96.83}, "sites": [["Zr", "4i", 0.1847, 0, 0.3617], ["Zr", "4i", 0.3886, 0, 0.2379], ["Au", "2a", 0, 0, 0], ["Zn", "2c", 0, 0, 0.5], ["Zn", "4i", 0.2377, 0, 0.8713], ["Zn", "4i", 0.4262, 0, 0.7519]], "relaxed_in": "r²SCAN", "starting_structure": "a calculated one from the Alexandria database"}, "values": {"plasma_frequency_eV": 3.05, "rms_fermi_velocity_1e5_m_per_s": 3.47, "resistivity_times_mean_free_path_1e-16_ohm_m2": 19.4, "lowest_plasma_frequency_eV": 2.28, "highest_plasma_frequency_eV": 3.38, "resistivity_times_mean_free_path_along_best_axis_1e-16_ohm_m2": 15.6, "resistivity_times_mean_free_path_along_worst_axis_1e-16_ohm_m2": 33.5}, "ground_state": {"method": "r²SCAN", "program": "dft", "energy_above_hull_meV_per_atom": 76, "magnetic_order": "none"}, "notes_on_the_results": {"notes": ["The plasma frequency is 3.38 eV along b, 3.36 at 2° from c and 2.28 at 2° from the normal to the bc plane, with a root mean square of 3.05. On their own k-mesh, these sums have 0.53 states per eV and atom at the Fermi level.", "The resistivity times λ is 15.6 × 10⁻¹⁶ Ω m² along b, 16.5 along c and 33.5 normal to the bc plane, with a harmonic mean of 19.4."]}, "run_times": {"this_property": ["r²SCAN single point with band energies, 8 runs (10 atoms, 288 k-points): from 10 s (bands at 128 k-points) to 35 s (bands at 1,254 k-points) on 16 vCPUs (AMD EPYC), summing to 3.0 min.", "BoltzTraP2, band interpolation and Boltzmann transport, 4 runs (10 atoms): from 4 s (7 bands, 321 irreducible k-points) to 49 s (7 bands, 2,507 irreducible k-points) on 4 vCPUs (AMD EPYC), summing to 66 s.", "Together these used 53 vCPU-minutes."]}}